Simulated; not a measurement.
{"formula": "SrAg2Al5", "space_group": "Immm", "property": "optical response and colour of a metal", "method": {"name": "r²SCAN", "program": "dft", "known_error": "In our tests on 21 metals, its reflectance near 633 nm missed the measured one by 4 percentage points in the median, but by 19 to 28 in copper, TiN and AuAl₂, and in an earlier test by 38 in VN."}, "notes": ["The spectrum is that of independent particles, without local fields or spin–orbit coupling. The free electrons' damping isn't calculated, but taken as 0.1 eV. The transitions between bands are smeared by 0.1 eV, and their lifetimes, which would smooth peaks and dips, are left out.", "A reflectance is a flat surface's at normal incidence, and the colour is that of its mirror reflection in daylight. They and ε are means over polarisations. The film is free-standing and has that mean ε, and the sunlight is AM1.5G. The sphere is far smaller than the wavelength, and a value for a range is a mean over photon energy.", "r²SCAN puts the filled d bands of Ag too high, so any transitions from them begin too low, in a true metal by some tenths of an eV.", "The lowest plasmon is taken as the first energy at which ε₁ rises through zero with an ε₂ under 2, or under 5 if that zero is sharp. The strongest peak of energy loss can lie far higher. Over 8 eV ε₁ often grazes zero, so the plasmon can be many eV wide, and another zero could have counted. Its energy hasn't been tested against measurement."], "structure": {"cell": {"a": 4.171, "b": 7.497, "c": 10.139}, "sites": [["Sr", "2a", 0, 0, 0], ["Ag", "4j", 0.5, 0, 0.2499], ["Al", "2d", 0.5, 0, 0.5], ["Al", "8l", 0, 0.1839, 0.3573]], "relaxed_in": "r²SCAN", "starting_structure": "a calculated one from the Open Quantum Materials Database"}, "values": {"unscreened_plasma_energy_of_free_electrons_eV": 5.34, "least_unscreened_plasma_energy_over_polarisations_eV": 4.56, "polarisation_of_plasmon_and_onset": "along a", "lowest_plasmon_eV": 13.06, "interband_onset_eV": null, "reflectance_percent": {"450 nm": 65, "550 nm": 66, "633 nm": 60, "650 nm": 59}, "permittivity_at_633_nm": {"ε1": 3.0, "ε2": 32}, "interband_ε2": {"0.5 eV": 29, "0.75 eV": 24, "1 eV": 18, "1.25 eV": 22, "1.5 eV": 32, "2 eV": 32, "3 eV": 17, "5 eV": 3.3}, "colour_CIELAB": {"L*": 84, "a*": -4, "b*": -1, "C*": 4}, "sunlight_absorbed_by_an_opaque_piece_percent": 37, "daylight_through_a_10_nm_film_percent": 12, "width_of_hyperbolic_range_eV": 0.0, "absorption_of_a_small_sphere_in_water_um2_per_um3": {"400 to 700 nm": 10, "700 to 1350 nm": 4.6}, "mean_interband_ε2_from_800_to_2500_nm": 24}, "ground_state": {"method": "r²SCAN", "program": "dft", "energy_above_hull_meV_per_atom": 18, "magnetic_order": "none"}, "notes_on_the_results": {"notes": ["The free electrons' plasma energy is 5.34 eV (6.4 along a, 4.6 along b and 4.9 along c). The plasmon is given for light polarised along a, where the crystal conducts best. That polarisation's ε₁ first rises through zero at 1.43 eV, but with an ε₂ of 20 that is too damped to count as a plasmon. The lowest zero that is sharp, or has little loss, is the plasmon at 13.06 eV.", "Up to 8 eV, the mean ε₂ of the transitions between bands has a local peak of 35 at 2.1 eV. For light polarised along a, the ε₂ of the transitions between bands is already over 1 at 0.3 eV, the lowest energy that is looked at, so no onset is given. A clear window, in which it stays under 1 just above the plasmon, is looked for only where the plasmon lies under 5 eV.", "At 633 nm, by axis, ε is 7.6 + 28i along a, 7.0 + 32i along b and −5.7 + 35i along c. Depending on the polarisation, it reflects 55% along a, 58% along b and 65% along c, a contrast of 10 points.", "The absorption of a small sphere of it in water has no strong, clear peak between 0.5 and 5 eV, but rises to 109 μm² per μm³ by 5 eV. The sphere's plasmon needs ε₁ near −3.5 and a small ε₂.", "From 0.90 eV to 1.43 eV, ε₁ is negative for one polarisation and positive for another, and that is the widest of several such stretches. But to count as hyperbolic it has to be larger in size than ε₂ in both, and no such range is 0.05 eV wide. Within that stretch it comes nearest at 1.16 eV, where ε is −11 + 16i along a, 13 + 18i along b and 11 + 33i along c."]}, "run_times": {"this_property": ["r²SCAN single point with independent-particle optics (8 atoms, 432 k-points, 51 empty bands): 13 min on 4 vCPUs (AMD EPYC)."]}}